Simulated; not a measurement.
{"reaction": "GaCl2(OAc) → GaCl2 + OAc", "what": "Loss of OAc from (acetato)dichlorogallium as a radical, in the gas", "ligands": {"OAc": "acetato"}, "about": "Each species is calculated as one uncharged molecule in vacuum, in its lowest form found, whatever its form in a real solid, liquid or vapour. Molecules are chosen to fill series, and some have never been made.", "series": ["Loss of OAc from MCl2(OAc) as a radical, in the gas", "Loss of X from GaCl2X as a radical, in the gas", "Loss of OAc from Ga(OAc)Z2 as a radical, in the gas"], "method": {"program": "The DFT code, in Gaussian basis sets, with all electrons and scalar relativity (X2C).", "structures": "Shapes, conformers and spins were searched with the learned potential OrbMol-v2. The lowest few of each spin were then relaxed in PBE0-D3(BJ), which also gave the harmonic vibrations. That used x2c-TZVPPall on C and H, and the energies' basis on other atoms.", "energies": "Single points on those structures, each with a search for lower electronic states, in x2c-TZVPPall (quadruple zeta from K on) with added diffuse functions, and with no counterpoise correction. Open shells are unrestricted, and so is a singlet where that lowers it. Each species has the spin that is lowest in ωB97M-V, which is the main method. ωB97M(2) is a double hybrid.", "CCSD(T)": "On restricted Hartree–Fock orbitals, in x2c-TZVPPall, plus MP2's change on going to x2c-QZVPPall with added diffuse functions. Hf to Hg instead have cc-pwCVTZ-PP and cc-pwCVQZ-PP, with core potentials. The valence is correlated, with any shells just under it, and the rest is frozen. It isn't extrapolated to a complete basis. Where CCSD(T)'s reference wasn't Hartree–Fock's lowest determinant, both runs of MP2 kept that reference, by maximum overlap. ", "thermal_terms": "An ideal gas at 1 bar, of rigid rotors with PBE0-D3(BJ)'s unscaled harmonic vibrations. The entropy of modes under about 100 cm⁻¹ is damped by Grimme's formula. Only one conformer counts, so entropies and free energies of floppy molecules are rough. All the methods share these terms, and the spin–orbit shift.", "charges_and_bond_orders": "Intrinsic charges and spin populations come from the DFT code's own form of intrinsic atomic orbitals, and bond orders are Wiberg–Mayer indices in similar orbitals.", "spin_orbit_coupling": "Only degenerate radicals' first-order lowering is counted, from their PBE0 orbitals, or for a free atom from the DFT code's built-in PBE atom."}, "check_against_measurements": "This reaction counts as unchecked, as the check had too few cases like it. On 36 measured main-group bond enthalpies (nearly all to H, halogens or alkyls, and none of them to Ga or In), ωB97M-V is off by a mean of 10 kJ/mol (3.1%), and passes the marks that were set beforehand.", "check_of_the_search": "Of 139 random reactions that were searched again, with 2.5 times the effort and other random starts, 0 of 263 species and 2 of 32 saddles came out over 4 kJ/mol lower. The largest fall in a barrier was 41 kJ/mol (13%). The reaction enthalpies moved by a mean of 0.1 kJ/mol (0.04%). That leaves out 1 whose repeat hadn't ended.", "doubts": ["Some of these results are doubtful; see the notes after them."], "products_less_reactants": {"enthalpy_at_298_K_kJ_per_mol": {"ωB97M-V": 448.5, "PBE0-D3(BJ)": 421.3, "r²SCAN-D4": 408.7, "ωB97M(2)": 453.7, "CCSD(T)": 458.5}, "agreement": "The 5 values agree on its sign. They span 50 kJ/mol, or 11% of ωB97M-V's.", "its_parts_kJ_per_mol": {"ωB97M-V electronic energy": 460.0, "spin–orbit shift": 0.0, "PBE0-D3(BJ) zero-point energy": -12.9, "heating to 298 K": 1.4}, "PBE0-D3(BJ)_entropy_at_298_K_J_per_mol_K": 188, "ωB97M-V_Gibbs_energy_at_1_bar_kJ_per_mol": {"298 K": 392, "500 K": 353, "700 K": 315}, "D3(BJ)_dispersion's_part_of_PBE0's_value_kJ_per_mol": 7.4}, "the_broken_bond_in_PBE0-D3(BJ)": {"ligand": "OAc", "binds": "by 2 of its 2 possible donor atoms", "distances_Å": {"Ga–O": [1.968, 1.972]}, "sum_of_those_bonds'_orders": 0.84, "ligand's_intrinsic_charge_e": -0.38, "ligand's_Bader_charge_e": -0.62, "electronic_energy_to_part_the_unrelaxed_fragments_kJ_per_mol": 443, "their_relaxation_afterwards_kJ_per_mol": {"the rest": -3, "the ligand": -8}}, "ceilings_on_the_rate": {"method": "A rough ceiling, as no path was searched: the equilibrium constant, times the rate at which the two products would rejoin if every collision of hard spheres 5 Å across did so, and at most kT/h. A barrier to rejoining, a change of spin or the need to line up makes the real rate lower, perhaps by powers of ten. It's the forward rate alone, in the high-pressure limit, so a small molecule at a reactor's pressure can be far slower, and a surface far faster. The rates aren't checked against measurements, and an error of 10 kJ/mol changes one 8-fold at 300 °C. The methods share their entropies, whose error can be tenfold too, and isn't in the spread.", "200 °C": {"log10_of_the_rate_per_s": {"ωB97M-V": -29.8, "PBE0-D3(BJ)": -26.8, "r²SCAN-D4": -25.4, "ωB97M(2)": -30.4, "CCSD(T)": -30.9}, "spread_across_methods_in_powers_of_ten": 5.5, "in_ωB97M-V": {"set_by": "the products' parting", "ΔH_kJ_per_mol": 447, "log10_of_the_prefactor_of_exp(−ΔH/RT)_per_s": 19.5}}, "300 °C": {"log10_of_the_rate_per_s": {"ωB97M-V": -21.2, "PBE0-D3(BJ)": -18.7, "r²SCAN-D4": -17.6, "ωB97M(2)": -21.7, "CCSD(T)": -22.1}, "spread_across_methods_in_powers_of_ten": 4.5, "in_ωB97M-V": {"set_by": "the products' parting", "ΔH_kJ_per_mol": 446, "log10_of_the_prefactor_of_exp(−ΔH/RT)_per_s": 19.5}}, "400 °C": {"log10_of_the_rate_per_s": {"ωB97M-V": -15.1, "PBE0-D3(BJ)": -13.0, "r²SCAN-D4": -12.0, "ωB97M(2)": -15.5, "CCSD(T)": -15.9}, "spread_across_methods_in_powers_of_ten": 3.9, "in_ωB97M-V": {"set_by": "the products' parting", "ΔH_kJ_per_mol": 445, "log10_of_the_prefactor_of_exp(−ΔH/RT)_per_s": 19.4}}}, "species": [{"species": "GaCl2(OAc)", "name": "(acetato)dichlorogallium", "formula": "C2H3Cl2GaO2", "spin": "singlet", "starts_relaxed": {"by the learned potential": 24, "by DFT, until clearly higher": 1}, "in_PBE0-D3(BJ)": {"bonds_to_the_centre": [{"ligand": "Cl", "count": 2, "distances_Å": {"Ga–Cl": 2.111}, "bond_order": 0.98, "relaxed_force_constant_N_per_m": 261, "ligand's_intrinsic_charge_e": -0.31}, {"ligand": "OAc", "count": 1, "binds": "by 2 of its 2 possible donor atoms", "distances_Å": {"Ga–O": [1.968, 1.972]}, "sum_of_those_bonds'_orders": 0.84, "ligand's_intrinsic_charge_e": -0.38}], "angles_degrees": {"Cl–Ga–Cl": [122], "Cl–Ga–O": [114], "O–Ga–O": [67]}, "centre's_charge_e": {"intrinsic": 0.99, "Bader": 1.76}, "dipole_moment_D": 3.94, "highest_filled_level_eV": -9.13, "orbital_gap_eV": 8.04, "zero_point_energy_kJ_per_mol": 143.2, "entropy_at_298_K_J_per_mol_K": 399, "strongest_harmonic_infrared_bands_[cm⁻¹,km/mol]": [[429, 84], [463, 93], [744, 78], [1541, 290], [1573, 192]], "atoms_Å": "Ga 0.000 0.000 0.000; Cl 1.712 0.463 -1.146; Cl -1.545 1.400 0.332; O 0.367 -1.164 1.544; C -0.193 -2.115 0.914; C -0.326 -3.463 1.516; O -0.642 -1.849 -0.243; H -1.056 -3.408 2.326; H 0.626 -3.761 1.955; H -0.656 -4.185 0.776"}}, {"species": "GaCl2", "name": "gallium dichloride", "formula": "Cl2Ga", "spin": "doublet", "⟨S²⟩_in_ωB97M-V": 0.754, "starts_relaxed": {"by the learned potential": 8, "by DFT, until clearly higher": 3}, "in_PBE0-D3(BJ)": {"bonds_to_the_centre": [{"ligand": "Cl", "count": 2, "distances_Å": {"Ga–Cl": 2.154}, "bond_order": 1.04, "relaxed_force_constant_N_per_m": 208, "ligand's_intrinsic_charge_e": -0.29}], "angles_degrees": {"Cl–Ga–Cl": [119]}, "centre's_charge_e": {"intrinsic": 0.58, "Bader": 1.1}, "centre's_intrinsic_spin_population": 0.69, "dipole_moment_D": 1.74, "highest_filled_level_eV": -7.15, "orbital_gap_eV": 2.98, "zero_point_energy_kJ_per_mol": 5.3, "entropy_at_298_K_J_per_mol_K": 302, "strongest_harmonic_infrared_bands_[cm⁻¹,km/mol]": [[113, 4], [363, 22], [412, 102]], "atoms_Å": "Ga 0.000 0.000 0.000; Cl -2.016 -0.518 0.554; Cl 1.107 -1.304 -1.309"}}, {"species": "OAc", "name": "the neutral radical of the acetato ligand", "formula": "C2H3O2", "smiles": "CC([O])=O", "spin": "doublet", "⟨S²⟩_in_ωB97M-V": 0.757}], "notes_on_the_results": {"doubts": ["The DFT code warned of OAc in CCSD(T) (other roots, reference not lowest), so that method's value is less sure."]}, "run_times": ["search over shapes, conformers and spins, with the learned potential OrbMol-v2, 3 runs (3 to 10 atoms): 12 to 33 s each on 4 vCPUs (AMD EPYC).", "PBE0-D3(BJ) relaxations and vibrations, in the DFT code, 3 runs (3 to 10 atoms): 71 to 226 s each on 4 vCPUs (AMD EPYC).", "single points in four functionals, with PBE0's charges and bond orders, in the DFT code, 3 runs (3 to 10 atoms): 21 to 141 s each on 4 vCPUs (AMD EPYC).", "CCSD(T) in a triple-zeta basis, and MP2 in a quadruple-zeta one, in the DFT code (10 atoms): 78 s on 16 vCPUs (AMD EPYC).", "CCSD(T) in a triple-zeta basis, and MP2 in a quadruple-zeta one, in the DFT code (3 atoms): 15 s on 4 vCPUs (AMD EPYC).", "CCSD(T) in a triple-zeta basis, and MP2 in a quadruple-zeta one, in the DFT code, 2 runs (7 atoms): 58 to 77 s each on 8 vCPUs (AMD EPYC, Intel Xeon).", "PBE0-D3(BJ) single points of the two unrelaxed fragments, in the DFT code (3 atoms): 10 s on 4 vCPUs (AMD EPYC)."]}